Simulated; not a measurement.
{"formula": "YV2Ga4", "space_group": "I4/mmm", "property": "magnetocrystalline anisotropy and orbital moments", "method": {"name": "r²SCAN with spin–orbit coupling, in the projected form, by second variation, summed by tetrahedra", "program": "dft", "known_error": "On 20 ferromagnetic metals in our tests, given their measured structures and orders, it had the measured easy direction for 16 and the anisotropy constant within a factor of two for 10, but another order can reverse its sign. r²SCAN has no unique form for spins that can tilt. On 60 random magnets with small cells, in the DFT code but with smearing, older PAW data and coarser k-meshes, the spin–orbit part in its multicollinear form, which we trust less, differed from the projected form's by a median of 21%, and had the other sign for 6. In the projected form, second variation came within 10% of self-consistent runs for 56 of the 58 of those that had both."}, "notes": ["The anisotropy is for 0 K, and includes the dipolar energy. We haven't tested the orbital moments against measurements.", "The remaining notes are on the crystal's structure and ground state.", "r²SCAN can give a metal moments that are too large, or that the real one lacks, and can choose the wrong order."], "values": {"anisotropy_constant_MJ_per_m3": -0.28, "anisotropy_energy_meV_per_magnetic_atom": -0.1, "easy_plane_at_right_angles_to": "c", "direction_is_clear_of_the_k_point_error": true, "orbital_moments_μB": {"spins along c": {"V": -0.026}, "spins along a": {"V": -0.024}}}, "structure": {"cell": {"a": 6.612, "c": 5.31}, "sites": [["Y", "2a", 0, 0, 0], ["V", "4d", 0, 0.5, 0.25], ["Ga", "8h", 0.3043, 0.3043, 0]], "relaxed_in": "r²SCAN", "starting_structure": "a calculated one, made by putting other elements into a structure from the Materials Project or the Crystallography Open Database and relaxing it with the learned potential PET-OMat"}, "ground_state": {"method": "r²SCAN", "program": "dft", "energy_above_hull_meV_per_atom": 0, "magnetic_order": "antiferromagnetic"}, "notes_on_the_results": {"notes": ["In the calculated order, spins are opposed in all of the V–V pairs at 2.66 Å. The real crystal's pattern can be another.", "Spin–orbit coupling is added to the collinear state by second variation. In r²SCAN the spin moments within atomic spheres are V ±1.76 μB.", "The spins lie in the plane at right angles to c. Along c they cost 0.102 meV per magnetic atom more, so K = −0.282 MJ/m³, to within about 0.008 from the k-points and how they are summed.", "In meV per magnetic atom, the energy along a less that along c is made of −0.068 from spin–orbit coupling in second variation with smearing, +0.000 from removing the smearing and −0.034 from the dipolar fields between the atoms (without a sample's shape). Half the change in each element's spin–orbit energy is Y −0.017, V −0.025, Ga −0.027. That splits what two elements cause together equally between them, and would add up to the first part if second order were exact.", "Orbital moments are means over a site's atoms, projected on orthogonalised (Löwdin) atomic orbitals, in second variation, and positive where parallel to the atom's spin.", "The dipolar part is summed over the spin density of the run without spin–orbit coupling. It leaves out each atom's field on itself, taking an atom to be all the points that lie nearest to it. With touching spheres as the atoms, it would be −0.037 meV per magnetic atom, in place of −0.034.", "In its projected form, r²SCAN sees the spin density only along the direction that is being tested, so a tilt of the spins away from that direction has no exchange field.", "The finest k-mesh has 1,792 points. The directions' energies are summed on it by tetrahedra, which have no smearing but converge more slowly with the k-mesh. The density, the spin and orbital moments and the elements' shares have a Gaussian smearing of 0.1 eV. The PAW data and the cutoff, of 429 eV, are the defaults of the DFT code."]}, "run_times": {"this_property": ["r²SCAN single point (14 atoms, 224 k-points, spin-polarised): 68 s on 4 vCPUs (Intel Xeon).", "NumPy and SciPy, dipolar sum over the spin density: 14 s on 4 vCPUs (Intel Xeon).", "r²SCAN single point with force-theorem magnetic anisotropy, continued from the converged state (14 atoms, 224 k-points, 1,792-point k-mesh for the non-self-consistent bands, spin-polarised): 10 min on 4 vCPUs (Intel Xeon).", "Together these used 47 vCPU-minutes."]}}